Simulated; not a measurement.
{"formula": "TiSnO4", "space_group": "I-4m2", "property": "relaxed structure and formation energy", "method": {"name": "r²SCAN", "program": "dft", "known_error": "On oxides and halides in our tests, it missed measured formation enthalpies by 0.07 eV per atom and volumes by 1% on average. Its competing phases and elements may have used any of our builds. Put on one zero, their energies agreed within 0.13 meV per atom in nine of ten, but about one magnetic run in fifty ended in another state."}, "notes": ["A learned potential took the relaxation's first steps, and DFT finished it. No distortion of lower symmetry was looked for, except any that an order of spins or orbitals brings, so the crystal may be unstable against one.", "The values with spin–orbit coupling rest on a further run, with no atom moved. All the others leave it out.", "The hull is built from a list of measured and predicted phases of these elements, in the same method. Most of those were relaxed by a learned potential and then loosely by DFT, which in a few left the potential's cell as it was.", "In our tests the cohesive energies of 22 transition metals missed by 0.4 eV per atom on average, and a compound carries its elements' errors in proportion.", "A label such as O1 counts that element's sites, in the structure's order.", "The formation energy is relative to ω-Ti (lower in r²SCAN than its usual form), grey Sn and O₂ molecules.", "The relaxed crystal is itself among the listed phases, one from the Materials Project.", "The gap in r²SCAN is typically 20 to 30% too narrow, by our tests."], "values": {"formation_energy_eV_per_atom": -2.516, "energy_above_hull_meV_per_atom": 82, "cohesive_energy_eV_per_atom": 5.73, "band_gap_eV": 2.77, "gap_is_direct": false, "least_direct_gap_eV": 3.13, "density_g_per_cm3": 5.06, "volume_Å3_per_atom": 12.61, "magnetic_order": "none", "formation_energy_with_spin_orbit_eV_per_atom": -2.512, "band_gap_with_spin_orbit_eV": 2.77, "least_direct_gap_with_spin_orbit_eV": 3.13, "dimensions_of_bonding": 3, "is_polar": false, "nearest_neighbours_Å": {"Ti–O": 1.97, "Sn–O": 2.01}, "neighbours": {"Ti": "6 O (4 at 1.97 and 2 at 1.99 Å)", "Sn": "6 O (4 at 2.01 and 2 at 2.12 Å)", "O1": "1 Ti at 1.99 Å and 2 Sn at 2.01 Å", "O2": "2 Ti at 1.97 Å and 1 Sn at 2.12 Å"}, "shortest_distances_of_other_pairs_Å": {"Ti–Sn": 3.2, "Ti–Ti": 3.85, "Sn–Sn": 3.85}, "lowest_mixture_of_other_formulas": [{"formula": "SnO2", "space_group": "P4_2/mnm", "share_of_atoms": 0.5, "formation_energy_eV_per_atom": -1.869, "structure_is_from": "the Materials Project"}, {"formula": "TiO2", "space_group": "I4_1/amd", "share_of_atoms": 0.5, "formation_energy_eV_per_atom": -3.326, "structure_is_from": "the Materials Project"}], "energy_above_that_mixture_meV_per_atom": 82}, "structure": {"cell": {"a": 3.853, "c": 10.197}, "sites": [["Ti", "2a", 0, 0, 0], ["Sn", "2c", 0, 0.5, 0.25], ["O", "4e", 0, 0, 0.1954], ["O", "4f", 0, 0.5, 0.0424]], "relaxed_in": "r²SCAN", "before_relaxation": {"source": "a calculated one from the Alexandria database", "space_group": "I-4m2", "cell": {"a": 3.887, "c": 10.392}, "sites": [["Ti", "2a", 0, 0, 0], ["Sn", "2c", 0, 0.5, 0.25], ["O", "4e", 0, 0, 0.1932], ["O", "4f", 0, 0.5, 0.0431]]}}, "notes_on_the_results": {"notes": ["Through its 6 O, Ti shares edges with 4 Sn, and corners with 4 Ti (Ti–O–Ti 155°). Through its 6 O, Sn shares edges with 4 Ti, and corners with 4 Sn (Sn–O–Sn 148°).", "Another structure of this formula, one from the Materials Project in space group Cmmm, lies 56 meV per atom below the crystal. That structure has a formation energy of −2.573 eV per atom and 11.3 Å³ per atom, and is listed with 6 atoms in its primitive cell. On its own mesh of k-points, that structure's gap is 2.2 eV in r²SCAN.", "The TiO₂ in the mixture lies 14 meV per atom below its usual form, which is in space group P4_2/mnm (COD 9001681).", "No moments survive from a start with parallel spins.", "The band gap is indirect, from a point near k = (0.57, 0.43, 0) to Γ. The least direct gap lies at the zone-boundary point k = (0, 0, 1). Here k is in the reciprocal axes of the conventional cell."]}, "run_times": {"relaxation_and_ground_state": ["The learned potential PET-MAD, first guess at the structure, which DFT may not use (6 atoms): 11 s on 4 vCPUs (Intel Xeon).", "r²SCAN single point, 3 runs (6 atoms): from 5 s (75 k-points) to 9 s (512 k-points) on 4 vCPUs (AMD EPYC), summing to 22 s.", "r²SCAN relaxation (6 atoms, 147 k-points, 7 steps): 9 s on 4 vCPUs (AMD EPYC).", "r²SCAN single point with band energies, 2 runs (6 atoms, 147 k-points): 6 s (bands at 22 k-points) and 7 s (bands at 87 k-points) on 4 vCPUs (AMD EPYC).", "r²SCAN+SOC single point with band energies (6 atoms, 75 k-points, bands at 11 k-points): 7 s on 4 vCPUs (AMD EPYC).", "Together these used 4.1 vCPU-minutes."]}}